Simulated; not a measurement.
{"formula": "Co2MnV3(PO4)6", "space_group": "P1", "property": "electric field gradients and quadrupole couplings", "method": {"name": "r²SCAN+U (U = 2.3 eV on Co, 1.7 eV on Mn and 1 eV on V)", "program": "dft", "known_error": "In our tests on 74 crystals, none a known magnet or with a U, 83 quadrupole couplings lay typically 10% from the measured ones, but small ones can be far off, and in four salts with nearly degenerate d orbitals Fe's Mössbauer splittings were mostly 1.6 to 3 times too large."}, "notes": ["The gradients are for atoms at rest. Vzz is the tensor's principal value of largest size. A coupling is the size of eQVzz/h, for the isotope's tabulated quadrupole moment Q (Stone, IAEA, INDC(NDS)-0833, 2021). A site's number counts its element's sites in the structure's order.", "The gradients are those of the magnetic state, whose order, uneven filling of the orbitals or slight distortion can give a site a gradient or an asymmetry that the structure's symmetry forbids. Where it makes a site's atoms differ, the largest is given. An NQR line leaves out the hyperfine field of that order, which would split it.", "The remaining notes are on the crystal's structure and ground state.", "In our tests on oxides, the gap in r²SCAN with a U missed measured ones by 0.5 eV on average, and was about as often too wide as too narrow.", "r²SCAN+U can choose the wrong magnetic order, or give one to a crystal that really has none.", "With a U, an order of the d orbitals can distort a crystal far more than it really does."], "caution": "Some of these results are doubtful; see the notes after them.", "values": {"sites": {"Co1": {"Vzz_1e21_V_per_m2": -8.53, "asymmetry": 0.22, "isotope": "59Co", "quadrupole_coupling_size_MHz": 86.6, "highest_NQR_line_MHz": 18.5}, "Co2": {"Vzz_1e21_V_per_m2": -7.35, "asymmetry": 0.86, "isotope": "59Co", "quadrupole_coupling_size_MHz": 74.6, "highest_NQR_line_MHz": 14.7}, "Mn": {"Vzz_1e21_V_per_m2": -8.2, "asymmetry": 0.42, "isotope": "55Mn", "quadrupole_coupling_size_MHz": 65.5, "highest_NQR_line_MHz": 19.0}, "V1": {"Vzz_1e21_V_per_m2": -9.17, "asymmetry": 0.61, "Vzz_axis": "at 62° to its shortest bond (to O)", "isotope": "51V", "quadrupole_coupling_size_MHz": 11.5, "highest_NQR_line_MHz": 2.37}, "V2": {"Vzz_1e21_V_per_m2": -8.99, "asymmetry": 0.6, "Vzz_axis": "at 62° to its shortest bond (to O)", "isotope": "51V", "quadrupole_coupling_size_MHz": 11.3, "highest_NQR_line_MHz": 2.33}, "V3": {"Vzz_1e21_V_per_m2": -6.54, "asymmetry": 0.77, "Vzz_axis": "at 79° to its shortest bond (to O)", "isotope": "51V", "quadrupole_coupling_size_MHz": 8.22, "highest_NQR_line_MHz": 1.65}, "P1": {"Vzz_1e21_V_per_m2": -2.12, "asymmetry": 0.2}, "P2": {"Vzz_1e21_V_per_m2": -1.43, "asymmetry": 0.65}, "P3": {"Vzz_1e21_V_per_m2": -2.89, "asymmetry": 0.6}, "P4": {"Vzz_1e21_V_per_m2": -1.82, "asymmetry": 0.33}, "P5": {"Vzz_1e21_V_per_m2": -1.77, "asymmetry": 0.33}, "P6": {"Vzz_1e21_V_per_m2": -3.25, "asymmetry": 0.38}, "O1": {"Vzz_1e21_V_per_m2": 9.99, "asymmetry": 0.14, "isotope": "17O", "quadrupole_coupling_size_MHz": 6.18, "highest_NQR_line_MHz": 1.85}, "O2": {"Vzz_1e21_V_per_m2": 9.85, "asymmetry": 0.94, "isotope": "17O", "quadrupole_coupling_size_MHz": 6.09, "highest_NQR_line_MHz": 1.63}, "O3": {"Vzz_1e21_V_per_m2": 9.72, "asymmetry": 0.54, "isotope": "17O", "quadrupole_coupling_size_MHz": 6.02, "highest_NQR_line_MHz": 1.72}, "O4": {"Vzz_1e21_V_per_m2": 9.8, "asymmetry": 0.19, "isotope": "17O", "quadrupole_coupling_size_MHz": 6.07, "highest_NQR_line_MHz": 1.81}, "O5": {"Vzz_1e21_V_per_m2": 11.3, "asymmetry": 0.22, "isotope": "17O", "quadrupole_coupling_size_MHz": 7.01, "highest_NQR_line_MHz": 2.08}, "O6": {"Vzz_1e21_V_per_m2": 9.34, "asymmetry": 0.79, "isotope": "17O", "quadrupole_coupling_size_MHz": 5.78, "highest_NQR_line_MHz": 1.58}, "O7": {"Vzz_1e21_V_per_m2": 9.7, "asymmetry": 0.37, "isotope": "17O", "quadrupole_coupling_size_MHz": 6.01, "highest_NQR_line_MHz": 1.76}, "O8": {"Vzz_1e21_V_per_m2": 10.3, "asymmetry": 0.23, "isotope": "17O", "quadrupole_coupling_size_MHz": 6.35, "highest_NQR_line_MHz": 1.89}, "O9": {"Vzz_1e21_V_per_m2": 10.9, "asymmetry": 0.22, "isotope": "17O", "quadrupole_coupling_size_MHz": 6.77, "highest_NQR_line_MHz": 2.01}, "O10": {"Vzz_1e21_V_per_m2": 9.45, "asymmetry": 0.7, "isotope": "17O", "quadrupole_coupling_size_MHz": 5.85, "highest_NQR_line_MHz": 1.63}, "O11": {"Vzz_1e21_V_per_m2": 9.17, "asymmetry": 0.75, "isotope": "17O", "quadrupole_coupling_size_MHz": 5.68, "highest_NQR_line_MHz": 1.57}, "O12": {"Vzz_1e21_V_per_m2": 10.3, "asymmetry": 0.27, "isotope": "17O", "quadrupole_coupling_size_MHz": 6.36, "highest_NQR_line_MHz": 1.88}, "O13": {"Vzz_1e21_V_per_m2": 9.68, "asymmetry": 0.21, "isotope": "17O", "quadrupole_coupling_size_MHz": 5.99, "highest_NQR_line_MHz": 1.78}, "O14": {"Vzz_1e21_V_per_m2": 9.35, "asymmetry": 0.76, "isotope": "17O", "quadrupole_coupling_size_MHz": 5.79, "highest_NQR_line_MHz": 1.59}, "O15": {"Vzz_1e21_V_per_m2": 9.44, "asymmetry": 0.63, "isotope": "17O", "quadrupole_coupling_size_MHz": 5.84, "highest_NQR_line_MHz": 1.64}, "O16": {"Vzz_1e21_V_per_m2": 9.64, "asymmetry": 0.11, "isotope": "17O", "quadrupole_coupling_size_MHz": 5.97, "highest_NQR_line_MHz": 1.79}, "O17": {"Vzz_1e21_V_per_m2": 10.2, "asymmetry": 0.27, "isotope": "17O", "quadrupole_coupling_size_MHz": 6.33, "highest_NQR_line_MHz": 1.87}, "O18": {"Vzz_1e21_V_per_m2": 9.73, "asymmetry": 0.61, "isotope": "17O", "quadrupole_coupling_size_MHz": 6.02, "highest_NQR_line_MHz": 1.7}, "O19": {"Vzz_1e21_V_per_m2": 9.25, "asymmetry": 0.71, "isotope": "17O", "quadrupole_coupling_size_MHz": 5.73, "highest_NQR_line_MHz": 1.59}, "O20": {"Vzz_1e21_V_per_m2": 9.61, "asymmetry": 0.09, "isotope": "17O", "quadrupole_coupling_size_MHz": 5.95, "highest_NQR_line_MHz": 1.78}, "O21": {"Vzz_1e21_V_per_m2": 10.0, "asymmetry": 0.17, "isotope": "17O", "quadrupole_coupling_size_MHz": 6.2, "highest_NQR_line_MHz": 1.85}, "O22": {"Vzz_1e21_V_per_m2": 9.61, "asymmetry": 0.88, "isotope": "17O", "quadrupole_coupling_size_MHz": 5.95, "highest_NQR_line_MHz": 1.61}, "O23": {"Vzz_1e21_V_per_m2": 9.38, "asymmetry": 0.55, "isotope": "17O", "quadrupole_coupling_size_MHz": 5.8, "highest_NQR_line_MHz": 1.65}, "O24": {"Vzz_1e21_V_per_m2": 9.15, "asymmetry": 0.19, "isotope": "17O", "quadrupole_coupling_size_MHz": 5.66, "highest_NQR_line_MHz": 1.69}}}, "structure": {"cell": {"a": 8.311, "b": 8.4, "c": 8.49, "alpha": 119.35, "beta": 90.56, "gamma": 118.74}, "sites": [["Co", "1a", 0, 0, 0], ["Co", "1a", 0.4968, 0.9961, 0.5009], ["Mn", "1a", 0.136, 0.7107, 0.8572], ["V", "1a", 0.3552, 0.2866, 0.6453], ["V", "1a", 0.6421, 0.7105, 0.3591], ["V", "1a", 0.8567, 0.2788, 0.1417], ["P", "1a", 0.0462, 0.7899, 0.543], ["P", "1a", 0.2501, 0.5009, 0.0433], ["P", "1a", 0.4556, 0.2122, 0.2556], ["P", "1a", 0.5387, 0.7904, 0.7523], ["P", "1a", 0.7503, 0.5003, 0.9594], ["P", "1a", 0.9506, 0.2007, 0.4555], ["O", "1a", 0.0108, 0.576, 0.3842], ["O", "1a", 0.0541, 0.8206, 0.7394], ["O", "1a", 0.0888, 0.3149, 0.0538], ["O", "1a", 0.1163, 0.1794, 0.5051], ["O", "1a", 0.1884, 0.6272, 0.0096], ["O", "1a", 0.2465, 0.977, 0.5683], ["O", "1a", 0.2591, 0.0559, 0.1027], ["O", "1a", 0.3193, 0.3871, 0.8845], ["O", "1a", 0.3814, 0.8207, 0.8174], ["O", "1a", 0.4113, 0.6744, 0.2403], ["O", "1a", 0.4418, 0.1765, 0.4195], ["O", "1a", 0.4912, 0.5611, 0.6817], ["O", "1a", 0.5112, 0.4472, 0.3313], ["O", "1a", 0.5556, 0.8244, 0.587], ["O", "1a", 0.5857, 0.3271, 0.7636], ["O", "1a", 0.6126, 0.1827, 0.1878], ["O", "1a", 0.6831, 0.6138, 0.1207], ["O", "1a", 0.7373, 0.957, 0.909], ["O", "1a", 0.752, 0.0129, 0.4316], ["O", "1a", 0.8116, 0.3726, 0.989], ["O", "1a", 0.8868, 0.8221, 0.5044], ["O", "1a", 0.9108, 0.6857, 0.9468], ["O", "1a", 0.9452, 0.1659, 0.2593], ["O", "1a", 0.9783, 0.4112, 0.6077]], "relaxed_in": "r²SCAN+U (U = 2.3 eV on Co, 1.7 eV on Mn and 1 eV on V)", "starting_structure": "a calculated one from the Materials Project"}, "ground_state": {"method": "r²SCAN+U", "program": "dft", "energy_above_hull_meV_per_atom": 28, "magnetic_order": "ferromagnetic", "kind_of_order_is_decided_in_this_method": false}, "notes_on_the_results": {"notes": ["By Löwdin's projections, V1's d orbitals hold 3.07 electrons, and dxy + dx²−y² − (dxz + dyz)/2 − dz² is −0.54, with z along the axis of Vzz; V2's d orbitals hold 3.08 electrons, and dxy + dx²−y² − (dxz + dyz)/2 − dz² is −0.53, with z along the axis of Vzz; V3's d orbitals hold 3.15 electrons, and dxy + dx²−y² − (dxz + dyz)/2 − dz² is −0.54, with z along the axis of Vzz. These counts move charge from anions to cations, so they compare only between sites with like neighbours, and to about 0.03 electron. A positive imbalance makes Vzz more positive, but uneven p orbitals, which aren't counted, often outweigh it.", "Where the asymmetry is near 1, Vzz's sign and axis say little.", "The remaining notes are on the crystal's structure and ground state.", "The crystal's relaxation began in space group R3 with 36 atoms in the primitive cell, and didn't keep that symmetry.", "The magnetic order is undecided, since the lowest states are too close to rank with confidence.", "The gap depends on the order: in r²SCAN+U and on the same k-points, another state, with opposed spins and no net moment, has a gap that is 0.09 eV wider.", "The electrons with a U may settle in several states, and this is the lowest that a search found in this cell."]}, "run_times": {"this_property": ["r²SCAN+U single point with electric field gradients (36 atoms, 144 k-points, spin-polarised): 6.0 min on 16 vCPUs (AMD EPYC).", "r²SCAN+U single point (36 atoms, 144 k-points, spin-polarised): 7.1 min on 16 vCPUs (AMD EPYC).", "Together these used 3.5 vCPU-hours."]}}